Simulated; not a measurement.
{"formula": "Mg2HfPd3", "space_group": "Cmmm", "property": "Bader charges", "method": {"name": "r²SCAN, with Bader's analysis of the density", "program": "our DFT code", "known_error": "In our tests on over 100 crystals, our DFT code's and VASP's mean charges of an element differed by 0.01 e in the median, and by about 0.3 e at most, in perchlorates, where our DFT code's match a calculation with all the electrons."}, "notes": ["Sites are numbered by element in the order of the structure's list, and are given only where an element's atoms differ by 0.05 e or more.", "A Bader charge is not an oxidation state: in a salt it's usually smaller, and in an alloy it also counts how the atoms share the space.", "Our own script averages the atoms' charges, and gives any maximum of the density on a bond between two like atoms of a non-metal or metalloid to those atoms.", "Electrons between the atoms, as in an electride, count as an atom's unless the density has a maximum there.", "The values leave out spin–orbit coupling."], "caution": "The crystal's structure or ground state is in some doubt; see the notes after the results.", "structure": {"cell": {"a": 4.617, "b": 13.839, "c": 3.151}, "sites": [["Mg", "4i", 0, 0.3303, 0], ["Hf", "2a", 0, 0, 0], ["Pd", "2c", 0.5, 0, 0.5], ["Pd", "4j", 0, 0.1617, 0.5]], "relaxed_in": "r²SCAN", "starting_structure": "a calculated one, made by putting other elements into a structure from the Materials Project or the Crystallography Open Database and relaxing it with the learned potential PET-OMat"}, "values": {"mean_charges_e": {"Mg": 1.58, "Hf": 1.65, "Pd": -1.61}, "charges_of_unlike_sites_e": {"Pd1": -1.54, "Pd2": -1.64}, "mean_basin_volumes_Å3": {"Mg": 5.8, "Hf": 13.4, "Pd": 25.2}}, "ground_state": {"method": "r²SCAN", "program": "our DFT code", "energy_above_hull_meV_per_atom": 17, "magnetic_order": "none"}, "notes_on_the_results": {"notes": ["The remaining notes are on the crystal's structure and ground state.", "The crystal lies 17 meV per atom above another structure of this formula, one built by analogy with a form of Mg₂Pd₃Zn, in space group Cmmm too but with its atoms arranged differently."]}, "run_times": {"this_property": ["Our DFT code, r²SCAN single point with Bader charges (6 atoms, 864 k-points): 25 s on 4 vCPUs (AMD EPYC)."]}}